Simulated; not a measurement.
{"formula": "Sn2SbSe3", "space_group": "Immm", "property": "Mössbauer parameters", "of": {"nucleus": "119Sn"}, "method": {"name": "r²SCAN+rVV10", "program": "dft", "known_error": "In our tests its isomer shifts missed 27 measured ones by 0.12 mm/s on average, and its splittings were typically a quarter off, and too large for tin(II)."}, "notes": ["The parameters are for atoms at rest. Velocities are for the γ ray of 23.87 keV. The splitting has the sign of eQVzz, for the excited level's tabulated quadrupole moment Q of −132 mb (Stone, IAEA, INDC(NDS)-0833, 2021).", "The isomer shift is against CaSnO₃ or SnO₂, from the density at the nucleus by a straight line that is fitted to the measured shifts of 27 sites. How well it ranks similar crystals hasn't been tested.", "Spin–orbit coupling is left out, which can move the gradients at and beside Sn and Sb. In our tests it moved some heavy elements' by next to nothing, and Bi's in Bi₂Se₃ by over half."], "values": {"sites": {"Sn": {"isomer_shift_mm_per_s": 3.59, "quadrupole_splitting_mm_per_s": 0.27, "Vzz_1e21_V_per_m2": -2.98, "asymmetry": 0.7, "Vzz_axis": "along c"}}}, "structure": {"cell": {"a": 4.332, "b": 6.058, "c": 12.15}, "sites": [["Sn", "4i", 0, 0, 0.3342], ["Sb", "2a", 0, 0, 0], ["Se", "2d", 0.5, 0, 0.5], ["Se", "4j", 0.5, 0, 0.1617]], "relaxed_in": "r²SCAN+rVV10", "starting_structure": "a calculated one from the Alexandria database"}, "ground_state": {"method": "r²SCAN+rVV10", "program": "dft", "energy_above_hull_meV_per_atom": 133, "magnetic_order": "none"}, "notes_on_the_results": {"notes": ["By Löwdin's projections, Sn's valence shell holds 1.87 s and 1.80 p electrons, of which the p orbital along the axis of Vzz holds 0.62 electrons, and the two across it 0.59 each on average. These counts move charge from anions to cations, so they compare only between sites with like neighbours, and to about 0.03 electron. In our tests an imbalance of under 0.2 electron followed the gradient poorly. In a few test crystals an s electron was worth about +3.6 mm/s of shift, and a p electron −0.4."]}, "run_times": {"this_property": ["r²SCAN+rVV10 single point with electric field gradients, 2 runs (6 atoms): 8 s (1,280 k-points) and 19 s (2,560 k-points) on 16 vCPUs (Intel Xeon).", "r²SCAN+rVV10 single point (6 atoms, 512 k-points): 19 s on 4 vCPUs (AMD EPYC).", "Together these used 8.5 vCPU-minutes."]}}